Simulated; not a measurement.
{"fragment": "cyclo[CH2CH2CH2CH2CH2CH]", "formula": "C6H11", "face": "C54-TiSi₂(131)", "about": "Part of a network of reactions for the thermal atomic layer deposition of TiSi2 on itself. The slab was cut from the crystal at rev-vdW-DF2's lattice (a = 4.805, b = 8.267, c = 8.541 Å), and is 7.5 Å thick, with its lowest 50% of atoms held and Si and Ti outermost. In rev-vdW-DF2 its surface energy is 10% above that of the lowest face that was tried, (111), at chemical potentials midway between those of the film's equilibria with its two neighbouring solids. In rev-vdW-DF2's tests of this slab with Cl, CO and an adatom, a finer k-mesh than the energies' moved an energy of adsorption by up to 0.01 eV (0.8%), a wider cell (where the site was the same) by 0.008 eV (0.5%), and more held layers by 0.01 eV (0.7%), where the percentages are of those energies' mean size. By rev-vdW-DF2's static energies this ending would take up more Si even at the film's Si-poor limit, so a lone fragment here binds to a face that would probably be partly covered. The film is taken to be this form of the crystal, though it may grow in another, or be amorphous.", "method": "Plane-wave PAW DFT. rev-vdW-DF2 made the structures and vibrations, from starts that learned potentials proposed, and r²SCAN+rVV10, optB88-vdW and RPBE are single points on those structures. optB88-vdW is close kin to rev-vdW-DF2, so their agreement shows little, and RPBE has no dispersion, so it binds large fragments too weakly. A star marks what is adsorbed. Each fragment is alone in its cell on a clean face, where a film that grows is crowded and rough. Energies are electronic, with no zero-point energy unless they say so. The slab is Ti24Si48, with its lowest 36 atoms held, in a cell of 1.11 nm² by 27.5 Å, with a dipole correction. Its k-mesh is 2×2 shifted for structures and 3×3 shifted for energies, which are extrapolated from a Gaussian smearing of 0.2 eV. Each energy had a search for lower electronic states. rev-vdW-DF2's also tested for a magnet, and the other methods have spin only where it found one. Free molecules and solids were relaxed in rev-vdW-DF2 too, in cells and meshes of their own, and each method has one cutoff for them and the slab. Atoms count as bonded within 1.22 times the sum of their covalent radii plus 0.1 Å, and hollows of different stacking aren't told apart. Wavenumbers are with the slab held still, so by the reduced mass the stretch of a bond to one of its atoms is too low, by up to about half where that atom is much the lighter.", "search": "The learned potential PET-MAD relaxed 112 starts, which were made by docking it at random sites. It then tried 96 changes to the lowest. Another learned potential relaxed 144 more starts. DFT relaxed 5 of the proposed structures.", "known_errors": ["Against 9 binding energies of H, O and small molecules on Ru, Rh and Ir, derived from measurements, the mean absolute error was 0.33 eV (29% of the mean size) in rev-vdW-DF2, 0.49 (43%) in r²SCAN+rVV10, 0.33 (29%) in optB88-vdW and 0.29 (25%) in RPBE. In rev-vdW-DF2, all of them were too strong. RPBE's error is mostly that of NH₃ and two alkanes, which it binds too weakly or not at all. In rev-vdW-DF2, 7 differences between them of over 0.2 eV (0.61 on average) were 25% off, and 100% had the right sign. So rev-vdW-DF2 missed our pass mark (0.2 eV and 25%, with differences under 50% off and 85% right in sign). Trends between faces are barely tested. No measured case had a halogen, a precursor or a large ligand, or was on Mo or a compound.", "A random 75 early fragments were searched again, about three times as hard and from another seed. In rev-vdW-DF2 that found a state over 0.1 eV lower (3% of a mean formation energy) in 6 of them, by at most 0.8 eV. The larger ones among them had had about 50 to 65 starts on PET-MAD, where later ones have 112."], "first_starts_that_became_something_else_on_PET-MAD": {"cyclo[CH2CH2CH2CH2CHCH]* + H*": 2}, "formation_energy_eV": {"reaction": "6 CH4(g) → cyclo[CH2CH2CH2CH2CH2CH]* + 6.5 H2(g)", "rev-vdW-DF2": 3.47, "r²SCAN+rVV10": 3.97, "optB88-vdW": 3.44, "RPBE": 5.33, "range": "1.89 eV, 47% of their mean size (0.53 eV without RPBE)", "signs": "agree"}, "in_rev-vdW-DF2": {"bonded": "C to 1 Si; C to 1 Ti; H to 1 Ti", "bonds_to_the_slab_Å": {"C1–Si(s)": [1.97], "C15–Ti(s)": [2.53], "H17–Ti(s)": [2.13]}, "own_bonds_Å": {"C1–C3": 1.54, "C3–C6": 1.53, "C6–C9": 1.53, "C9–C12": 1.53, "C1–C15": 1.54, "C12–C15": 1.53}, "bader_charge_e": -0.62, "bader_charges_e": {"C1": -0.56, "C3": 0.03, "C6": 0.05, "C9": 0.05, "C12": 0.05, "C15": -0.05}, "work_function_eV": {"clean": 4.38, "with_it": 3.8}, "d_band_centre_of_the_bonded_atoms_when_clean_eV": 0.95, "largest_move_of_a_slab_atom_Å": 0.15, "poses_and_their_eV_above_it_on_the_structures_mesh": [["C to 1 Si; C to 1 Ti; H to 1 Ti", 0.0], ["C to 1 Si; C to 1 Ti", 0.01], ["C to 1 Si", 0.1], ["C to 1 Si; H to 1 Ti", 0.13]], "structure_Å": "C1 0.00 0.00 1.99; H2 -0.75 -0.77 2.25; C3 -0.22 1.25 2.85; H4 0.46 2.06 2.51; H5 -1.25 1.62 2.71; C6 0.04 0.98 4.34; H7 -0.70 0.25 4.71; H8 -0.10 1.90 4.92; C9 1.45 0.42 4.57; H10 2.20 1.19 4.27; H11 1.62 0.21 5.63; C12 1.68 -0.85 3.74; H13 2.71 -1.22 3.86; H14 1.00 -1.64 4.09; C15 1.40 -0.58 2.26; H16 2.17 0.16 1.92; H17 1.51 -1.57 1.73; Si(s) -0.21 0.35 0.07; Ti(s) 2.39 -0.78 -0.06"}, "run_times": ["a search for a fragment's poses with the learned potential PET-MAD (89 atoms): 493 s on 16 vCPUs (Intel Xeon).", "relaxations with a learned potential, and not DFT (89 atoms): 29 s on one shared H100.", "rev-vdW-DF2 relaxation of a slab, 6 runs (72 to 89 atoms): 31 to 257 s each on 16 vCPUs (AMD EPYC, Intel Xeon).", "rev-vdW-DF2 single point on a slab, with a search for lower electronic states, 4 runs (72 to 89 atoms): 82 to 1,055 s each on 16 vCPUs (AMD EPYC, Intel Xeon).", "r²SCAN+rVV10 single point on a slab, with a search for lower electronic states, 2 runs (72 to 89 atoms): 142 to 293 s each on 16 vCPUs (AMD EPYC, Intel Xeon).", "optB88-vdW single point on a slab, with a search for lower electronic states, 2 runs (72 to 89 atoms): 39 to 52 s each on 16 vCPUs (AMD EPYC).", "RPBE single point on a slab, with a search for lower electronic states, 2 runs (72 to 89 atoms): 31 to 40 s each on 16 vCPUs (AMD EPYC).", "rev-vdW-DF2 force constants of an adsorbate by finite differences in the DFT code, 3 runs (89 atoms): 353 to 951 s each on 16 vCPUs (AMD EPYC, Intel Xeon)."]}